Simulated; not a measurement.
{"formula": "La3CuAl3Ge2", "space_group": "P-62m", "property": "plasma frequency and Fermi velocity", "method": {"name": "r²SCAN", "program": "The DFT code and BoltzTraP2 26.3.1", "known_error": "In our tests on 28 metals, its plasma frequencies missed the measured ones by 13% in the median and were mostly too high, most of all in the magnets Fe and FeSn, at 1.7 and 2.6 times the measured."}, "notes": ["BoltzTraP2 interpolated the bands from 96 irreducible k-points. The sums over the Fermi surface are at 300 K, without spin–orbit coupling. The plasma frequency is Drude's, unscreened. All electrons are taken to have one mean free path λ, which isn't calculated. Correlations that make electrons heavier are left out."], "values": {"plasma_frequency_eV": 2.79, "rms_fermi_velocity_1e5_m_per_s": 3.81, "resistivity_times_mean_free_path_1e-16_ohm_m2": 25.2, "lowest_plasma_frequency_eV": 2.37, "highest_plasma_frequency_eV": 2.97, "resistivity_times_mean_free_path_along_best_axis_1e-16_ohm_m2": 22.4, "resistivity_times_mean_free_path_along_worst_axis_1e-16_ohm_m2": 33.7}, "structure": {"cell": {"a": 7.339, "c": 4.37}, "sites": [["La", "3f", 0.4031, 0, 0], ["Cu", "1a", 0, 0, 0], ["Al", "3g", 0.7795, 0, 0.5], ["Ge", "2d", "1/3", "2/3", 0.5]], "relaxed_in": "r²SCAN", "starting_structure": "a calculated one from the Alexandria database"}, "ground_state": {"method": "r²SCAN", "program": "dft", "energy_above_hull_meV_per_atom": 66, "magnetic_order": "none"}, "notes_on_the_results": {"notes": ["The plasma frequency is 2.97 eV in the ab plane and 2.37 along c, with a root mean square of 2.79. On their own k-mesh, these sums have 0.46 states per eV and atom at the Fermi level.", "The resistivity times λ is 22.4 × 10⁻¹⁶ Ω m² in the ab plane and 33.7 along c, with a harmonic mean of 25.2."]}, "run_times": {"this_property": ["r²SCAN single point with band energies, 2 runs (9 atoms, 243 k-points): 23 s (bands at 48 k-points) and 38 s (bands at 96 k-points) on 4 vCPUs (AMD EPYC).", "r²SCAN single point with band energies (9 atoms, 243 k-points, bands at 320 k-points): 21 s on 16 vCPUs (AMD EPYC).", "BoltzTraP2, band interpolation and Boltzmann transport, 2 runs (9 atoms, 4 bands): 2 s (48 irreducible k-points) and 2 s (96 irreducible k-points) on 4 vCPUs (AMD EPYC).", "Together these used 9.9 vCPU-minutes."]}}